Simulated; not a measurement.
{"material": "amorphous SiO₂/largely crystalline HfO₂ with an oxide layer of 50% Al and 50% Ba", "family": "dipole layers between amorphous silica and largely crystalline hafnia", "design": {"dopant": "Ba", "codopant": "Al", "share": 50}, "added_cations_1e14_per_cm2": {"Al": 3.63, "Ba": 3.63}, "method": "Learned potentials made this structure. NEP89 quenched the two films, and PET-MAD relaxed them, and then, with every mass set to 25 u, melted the middle of the stack at 5000 K, held it at 3200 K for 4.5 ps, cooled it to 1400 K in 9 ps and then to 100 K, and relaxed it. r²SCAN at 500 eV (PAW, Γ point, dipole correction) then relaxed it for up to 12 steps, towards 0.12 eV/Å. Atoms tagged 0 stayed where the potentials put them, and those tagged 2 moved as one body. The undoped stacks' and crystalline oxides' values were calculated beforehand in the DFT code, with the same PAW files. A threshold shift is the vacuum step of a blank, which is the same stack with a layer of HfO₂, less this stack's.", "check_against_measurements": "This method missed its check: for six elements, differences between mean shifts were 0.32 V off, where 0.25 was allowed and predicting no change gives 0.44. That supports a large change's direction, and not its size. The other quantities are unchecked. Measured with Al alone, in other stacks: +40 mV for each 10¹⁴/cm² (Suarez-Segovia et al., IEEE Electron Device Letters), and +0.12 V for 0.56 nm of its oxide (Zheng et al., IEEE Transactions on Electron Devices, 2022). No measured shift was compared for Ba.", "limits": "There is no silicon channel, gate metal or fixed charge, and the layer was put at the interface by hand. The potentials have no explicit long-range electrostatics. PET-MAD's energies favour large dipoles more than r²SCAN's do, so it probably exaggerates differences between layers. The slab's free faces can set its gap. The melt's height is fixed by an assumed volume for each oxide, which the added thickness mostly repeats.", "note": "This is one small glass. Its step scatters from glass to glass by 0.6 to 1.2 V, depending on the layer, so only the mean of many is a prediction. A state's shares are as the DFT code divides it among the atoms, and another division would give other shares.", "zero_of_the_shifts": "The blank only adds HfO₂ to HfO₂, which should shift nothing, yet its vacuum step lies 0.26 ± 0.05 V from that of the stack with no layer, for an unknown cause. So the zero of these shifts is unsure by about that much, and those from the blank were mostly more negative than the measured ones.", "threshold_shift_of_all_cells_V": {"mean": -0.695, "standard_error": 0.081, "cells": 128, "mean_from_the_stack_with_no_layer": -0.43}, "r2SCAN": {"vacuum_step_hafnia_less_silica_eV": -0.667, "slab_gap_eV": 3.558, "highest_filled_state_shares": {"O": 0.95, "Si": 0.0, "Hf": 0.02, "Al": 0.02, "Ba": 0.0}, "lowest_empty_state_shares": {"O": 0.41, "Si": 0.0, "Hf": 0.58, "Al": 0.0, "Ba": 0.0}, "threshold_shift_V": -0.609, "largest_force_left_eV_per_angstrom": 0.286, "dopants": {"Al": {"effective_coordination_number": 4.17, "oxygen_bond_angstrom": 1.79, "share_of_its_oxygens_on_Si": 0.07, "share_of_its_oxygens_on_Hf": 0.79}, "Ba": {"effective_coordination_number": 4.76, "oxygen_bond_angstrom": 2.659, "share_of_its_oxygens_on_Si": 0.53, "share_of_its_oxygens_on_Hf": 0.53}}, "Si_O_Si_bridges": 44, "oxygens_on_one_Si": 8, "O_O_bonds": 0}, "structure_from_the_learned_potentials": {"cell_angstrom": [10.5, 10.5, 29.0], "elements": "O O O O O O Si O Si Si Si O O O O O Si Si Si O O O O O O Si Si Si O O O Si O O O O Si O O O O Si O O O O Si Si O O Si Si O O Si O O O O O Si Si Si Si O O O Si O O O Si O O Hf O O Hf Hf Hf O O O Hf O O O O Hf O O O Hf O O Hf O O O O Hf O Hf O O Hf O O O O O O Hf Hf Hf O Hf Hf O O O Hf Hf O Hf O O O Hf O Hf O O O O O O O O Hf Hf O O Hf Al Al O Al Ba Ba O O O O O Al O O Ba O O Ba", "tags": "010001100100101110101101100111011110100001101111011100001100000110101010222211121121122122122121222111221222211122111111122211121211212121222211111111111111111111", "positions_angstrom": [[2.609, 7.785, 8.144], [9.888, 3.964, 10.023], [5.663, 5.964, 8.361], [4.306, 8.141, 6.195], [8.296, 1.01, 6.032], [8.136, 8.322, 11.667], [7.146, 9.62, 15.657], [8.242, 5.737, 7.356], [5.286, 4.387, 8.294], [9.172, 4.173, 11.466], [10.488, 8.053, 6.309], [6.395, 3.799, 7.285], [3.167, 5.972, 11.282], [2.153, 3.563, 5.575], [5.367, 3.989, 9.883], [1.21, 9.731, 9.386], [2.387, 4.504, 11.286], [8.825, 5.439, 5.869], [1.266, 8.154, 8.977], [3.838, 4.085, 7.632], [5.292, 0.978, 10.308], [1.102, 5.215, 12.056], [0.274, 1.742, 5.865], [7.624, 3.696, 11.186], [7.232, 0.312, 12.005], [6.728, 1.001, 6.362], [0.624, 3.317, 6.11], [5.554, 0.398, 11.833], [7.951, 6.931, 9.52], [8.473, 9.366, 14.845], [6.477, 1.127, 7.99], [5.893, 0.125, 9.089], [3.013, 3.245, 12.043], [7.157, 9.729, 9.622], [3.747, 3.049, 14.551], [6.797, 8.0, 7.379], [0.667, 3.364, 9.251], [1.538, 8.068, 5.791], [9.853, 0.628, 8.06], [2.889, 5.972, 6.12], [6.051, 10.086, 5.938], [1.668, 6.756, 11.732], [0.78, 1.804, 9.748], [4.785, 4.361, 5.216], [4.924, 1.467, 12.881], [2.009, 4.078, 9.792], [4.259, 2.943, 13.067], [0.075, 0.379, 9.47], [9.567, 6.902, 5.571], [9.52, 10.42, 10.677], [8.009, 9.819, 10.98], [7.928, 6.798, 11.109], [9.976, 4.324, 5.54], [4.895, 9.647, 8.26], [7.15, 6.618, 8.173], [6.222, 2.207, 5.378], [1.807, 7.775, 12.914], [1.058, 7.309, 10.33], [7.487, 4.775, 5.106], [0.604, 3.731, 7.664], [3.409, 4.463, 6.098], [5.507, 8.925, 6.941], [6.265, 3.812, 5.664], [6.195, 4.418, 11.229], [4.939, 9.47, 11.923], [0.049, 7.833, 7.961], [9.765, 3.306, 12.672], [2.859, 7.511, 6.56], [9.036, 5.806, 11.724], [9.984, 9.557, 5.96], [5.721, 9.017, 15.028], [9.77, 0.587, 6.453], [8.908, 3.604, 21.88], [1.915, 8.856, 21.887], [7.158, 10.269, 22.365], [3.658, 1.21, 23.894], [5.535, 1.098, 18.42], [0.368, 7.004, 19.209], [1.973, 0.154, 19.399], [5.41, 2.356, 23.468], [6.053, 3.296, 16.399], [6.844, 0.659, 16.068], [3.663, 8.901, 23.845], [5.2, 7.505, 16.342], [7.4, 4.994, 20.196], [1.911, 6.134, 22.077], [7.161, 6.46, 23.889], [6.723, 7.437, 19.743], [7.16, 5.019, 22.364], [1.91, 3.606, 21.882], [5.373, 4.048, 12.57], [5.413, 3.602, 21.881], [3.659, 10.268, 22.368], [9.679, 6.132, 17.873], [8.91, 8.853, 21.883], [7.099, 2.081, 17.515], [0.161, 6.46, 23.891], [5.408, 0.882, 22.079], [7.16, 1.211, 23.89], [7.099, 8.668, 17.066], [5.435, 5.622, 19.656], [1.974, 6.06, 18.528], [8.909, 2.357, 23.465], [3.661, 3.651, 23.839], [0.152, 5.154, 20.213], [1.912, 7.605, 23.469], [1.91, 0.883, 22.079], [0.159, 1.211, 23.892], [3.662, 6.458, 23.89], [10.301, 1.966, 15.231], [5.743, 6.233, 17.8], [3.639, 4.736, 20.278], [0.16, 10.27, 22.368], [3.66, 5.019, 22.363], [8.915, 3.636, 19.748], [1.708, 8.613, 18.86], [4.937, 2.182, 19.952], [1.876, 3.978, 19.445], [9.045, 0.81, 17.722], [0.182, 10.479, 20.253], [1.56, 0.675, 17.54], [5.411, 7.606, 23.465], [1.91, 2.356, 23.467], [0.159, 8.902, 23.843], [5.346, 8.962, 19.684], [2.974, 2.138, 19.592], [5.576, 3.664, 18.948], [8.91, 0.88, 22.077], [0.184, 2.118, 17.224], [5.408, 8.854, 21.88], [8.847, 10.4, 19.461], [0.183, 2.65, 19.407], [5.411, 6.131, 22.075], [7.797, 2.037, 19.619], [7.157, 8.902, 23.84], [8.845, 3.539, 17.596], [7.16, 3.653, 23.841], [4.121, 7.289, 19.746], [0.157, 3.653, 23.838], [0.16, 5.021, 22.364], [8.911, 7.606, 23.468], [8.911, 6.132, 22.077], [7.034, 10.081, 20.24], [7.827, 7.153, 18.108], [3.08, 7.6, 18.288], [9.657, 3.434, 14.408], [9.27, 8.435, 18.939], [9.148, 4.968, 16.461], [10.348, 10.182, 13.741], [4.196, 0.992, 16.049], [5.366, 5.922, 15.059], [4.464, 8.924, 17.866], [10.493, 4.66, 15.406], [3.262, 7.266, 16.503], [6.473, 6.059, 11.421], [6.604, 4.743, 15.572], [3.806, 10.279, 20.262], [7.71, 5.972, 16.401], [4.636, 7.406, 12.941], [8.093, 4.036, 14.911], [1.686, 3.482, 17.508], [2.465, 5.033, 15.599]]}, "structure_after_r2SCAN": {"cell_angstrom": [10.5, 10.5, 29.0], "elements": "O O O O O O Si O Si Si Si O O O O O Si Si Si O O O O O O Si Si Si O O O Si O O O O Si O O O O Si O O O O Si Si O O Si Si O O Si O O O O O Si Si Si Si O O O Si O O O Si O O Hf O O Hf Hf Hf O O O Hf O O O O Hf O O O Hf O O Hf O O O O Hf O Hf O O Hf O O O O O O Hf Hf Hf O Hf Hf O O O Hf Hf O Hf O O O Hf O Hf O O O O O O O O Hf Hf O O Hf Al Al O Al Ba Ba O O O O O Al O O Ba O O Ba", "tags": "010001100100101110101101100111011110100001101111011100001100000110101010222211121121122122122121222111221222211122111111122211121211212121222211111111111111111111", "positions_angstrom": [[2.609, 7.785, 8.144], [9.94, 3.946, 10.104], [5.663, 5.964, 8.361], [4.306, 8.141, 6.195], [8.296, 1.01, 6.032], [8.108, 8.364, 11.654], [6.755, 10.127, 15.829], [8.242, 5.737, 7.356], [5.286, 4.387, 8.294], [9.193, 4.273, 11.51], [10.488, 8.053, 6.309], [6.395, 3.799, 7.285], [3.307, 5.868, 11.159], [2.153, 3.563, 5.575], [5.42, 3.99, 9.878], [1.208, 9.722, 9.37], [2.506, 4.421, 11.186], [8.825, 5.439, 5.869], [1.276, 8.139, 8.996], [3.838, 4.085, 7.632], [5.327, 1.026, 10.318], [1.225, 5.117, 11.975], [0.274, 1.742, 5.865], [7.653, 3.766, 11.231], [7.291, 0.386, 11.977], [6.728, 1.001, 6.362], [0.624, 3.317, 6.11], [5.591, 0.504, 11.868], [7.99, 6.975, 9.485], [7.998, 9.918, 14.894], [6.477, 1.127, 7.99], [5.876, 0.14, 9.096], [3.124, 3.137, 11.905], [7.132, 9.736, 9.62], [3.627, 3.234, 14.493], [6.797, 8.0, 7.379], [0.681, 3.356, 9.253], [1.538, 8.068, 5.791], [9.853, 0.628, 8.06], [2.889, 5.972, 6.12], [6.051, 10.086, 5.938], [1.869, 6.644, 11.714], [0.794, 1.796, 9.736], [4.785, 4.361, 5.216], [5.101, 1.633, 12.922], [2.071, 4.029, 9.7], [4.292, 3.044, 13.071], [0.088, 0.375, 9.458], [9.567, 6.902, 5.571], [9.512, 10.454, 10.647], [8.012, 9.843, 10.947], [7.961, 6.85, 11.072], [9.976, 4.324, 5.54], [4.895, 9.647, 8.26], [7.15, 6.618, 8.173], [6.222, 2.207, 5.378], [2.171, 7.44, 13.029], [1.182, 7.338, 10.396], [7.487, 4.775, 5.106], [0.604, 3.731, 7.664], [3.409, 4.463, 6.098], [5.507, 8.925, 6.941], [6.265, 3.812, 5.664], [6.211, 4.476, 11.231], [4.947, 9.6, 11.992], [0.049, 7.833, 7.961], [9.69, 3.532, 12.851], [2.859, 7.511, 6.56], [9.101, 5.904, 11.689], [9.984, 9.557, 5.96], [5.297, 9.525, 15.28], [9.77, 0.587, 6.453], [8.708, 4.017, 22.09], [1.715, 9.268, 22.097], [6.958, 10.681, 22.575], [3.458, 1.622, 24.104], [5.248, 1.622, 18.71], [0.128, 7.564, 19.549], [1.753, 0.648, 19.618], [5.21, 2.769, 23.678], [5.908, 3.815, 16.571], [6.498, 1.138, 16.349], [3.464, 9.313, 24.055], [4.888, 7.939, 16.54], [7.198, 5.465, 20.432], [1.711, 6.546, 22.287], [6.961, 6.872, 24.099], [6.527, 7.913, 19.908], [6.96, 5.431, 22.574], [1.711, 4.018, 22.093], [5.348, 4.21, 12.569], [5.213, 4.015, 22.091], [3.46, 10.681, 22.579], [9.547, 6.708, 18.126], [8.71, 9.266, 22.093], [6.803, 2.61, 17.778], [-0.038, 6.872, 24.102], [5.209, 1.294, 22.29], [6.96, 1.623, 24.1], [6.832, 9.125, 17.192], [5.286, 6.103, 19.815], [1.733, 6.549, 18.961], [8.709, 2.769, 23.675], [3.462, 4.064, 24.049], [-0.112, 5.597, 20.444], [1.712, 8.017, 23.679], [1.711, 1.296, 22.289], [-0.04, 1.624, 24.102], [3.462, 6.87, 24.1], [10.007, 2.631, 15.477], [5.612, 6.716, 17.97], [3.534, 5.019, 20.435], [-0.04, 10.683, 22.578], [3.461, 5.431, 22.574], [8.712, 4.137, 19.962], [1.482, 9.085, 19.087], [4.631, 2.827, 20.18], [1.627, 4.474, 19.596], [8.8, 1.323, 17.916], [-0.032, 10.957, 20.464], [1.34, 1.171, 17.758], [5.211, 8.018, 23.675], [1.71, 2.769, 23.677], [-0.04, 9.314, 24.053], [5.128, 9.441, 19.894], [2.698, 2.608, 19.723], [5.521, 4.13, 19.09], [8.71, 1.293, 22.287], [-0.06, 2.593, 17.45], [5.209, 9.266, 22.091], [8.626, 10.962, 19.683], [-0.02, 3.127, 19.584], [5.211, 6.543, 22.285], [7.656, 2.5, 19.843], [6.958, 9.314, 24.05], [8.689, 4.081, 17.789], [6.96, 4.065, 24.052], [3.941, 7.707, 19.973], [-0.043, 4.065, 24.049], [-0.04, 5.433, 22.575], [8.711, 8.018, 23.678], [8.711, 6.545, 22.288], [6.831, 10.531, 20.436], [7.622, 7.684, 18.252], [2.833, 8.012, 18.564], [9.376, 4.063, 14.556], [9.03, 8.967, 19.149], [9.127, 5.565, 16.816], [9.468, 11.329, 13.684], [3.872, 1.382, 16.35], [5.201, 6.387, 15.254], [4.178, 9.338, 18.083], [10.217, 5.314, 15.492], [3.009, 7.5, 16.829], [6.515, 6.11, 11.358], [6.495, 5.219, 15.699], [3.563, 10.709, 20.48], [7.608, 6.373, 16.592], [4.789, 7.454, 12.931], [7.731, 4.525, 14.685], [1.397, 4.064, 17.644], [2.286, 5.431, 15.447]]}, "run_times": ["melt and quench of 2 cells with the learned potential PET-MAD, 64 runs (162 atoms): 2,515 to 5,271 s each on 4 vCPUs (AMD EPYC, Intel Xeon).", "r²SCAN relaxation, 128 runs (162 atoms): 84 to 915 s each on 16 vCPUs (AMD EPYC, Intel Xeon).", "HSE06 single point, 4 runs (162 atoms): 379 to 1,149 s each on 16 vCPUs (AMD EPYC, Intel Xeon)."]}